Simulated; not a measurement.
{"formula": "LaAu2Zn5", "space_group": "Immm", "property": "plasma frequency and Fermi velocity", "method": {"name": "r²SCAN", "program": "The DFT code and BoltzTraP2 26.3.1", "known_error": "In our tests on 28 metals, its plasma frequencies missed the measured ones by 13% in the median and were mostly too high, most of all in the magnets Fe and FeSn, at 1.7 and 2.6 times the measured."}, "notes": ["BoltzTraP2 interpolated the bands from 244 irreducible k-points. The sums over the Fermi surface are at 300 K, without spin–orbit coupling. The plasma frequency is Drude's, unscreened. All electrons are taken to have one mean free path λ, which isn't calculated. Correlations that make electrons heavier are left out."], "structure": {"cell": {"a": 4.125, "b": 7.225, "c": 10.025}, "sites": [["La", "2a", 0, 0, 0], ["Au", "4j", 0.5, 0, 0.2466], ["Zn", "2d", 0.5, 0, 0.5], ["Zn", "8l", 0, 0.1814, 0.3665]], "relaxed_in": "r²SCAN", "starting_structure": "a calculated one from the Alexandria database"}, "values": {"plasma_frequency_eV": 5.44, "rms_fermi_velocity_1e5_m_per_s": 6.88, "resistivity_times_mean_free_path_1e-16_ohm_m2": 12.0, "lowest_plasma_frequency_eV": 4.44, "highest_plasma_frequency_eV": 6.03, "resistivity_times_mean_free_path_along_best_axis_1e-16_ohm_m2": 9.48, "resistivity_times_mean_free_path_along_worst_axis_1e-16_ohm_m2": 17.6}, "ground_state": {"method": "r²SCAN", "program": "dft", "energy_above_hull_meV_per_atom": 36, "magnetic_order": "none"}, "notes_on_the_results": {"notes": ["The plasma frequency is 6.03 eV along a, 5.72 along c and 4.44 along b, with a root mean square of 5.44. On their own k-mesh, these sums have 0.45 states per eV and atom at the Fermi level.", "The resistivity times λ is 9.48 × 10⁻¹⁶ Ω m² along a, 11.4 along c and 17.6 along b, with a harmonic mean of 12.0."]}, "run_times": {"this_property": ["r²SCAN single point with band energies (8 atoms, 288 k-points, bands at 98 k-points): 17 s on 4 vCPUs (AMD EPYC).", "r²SCAN single point with band energies, 2 runs (8 atoms, 288 k-points): 10 s (bands at 244 k-points) and 16 s (bands at 320 k-points) on 16 vCPUs (AMD EPYC).", "BoltzTraP2, band interpolation and Boltzmann transport, 2 runs (8 atoms, 6 bands): 9 s (98 irreducible k-points) and 11 s (244 irreducible k-points) on 4 vCPUs (AMD EPYC).", "Together these used 9.4 vCPU-minutes."]}}